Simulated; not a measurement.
{"step": "HCOOH* → HCO* + OH*", "covered_by": "hfac*, 2 in the cell, or 1.3 a nm²", "abbreviations": {"hfac": "hexafluoroacetylacetonate, C5HO2F6"}, "face": "Ru(0001)", "about": "Part of a network of reactions for the thermal atomic layer deposition of Ru on itself. The slab was cut from the crystal at rev-vdW-DF2's lattice (a = 2.711, c = 4.276 Å), and is 6.4 Å thick, with its lowest 50% of atoms held. In rev-vdW-DF2's tests of this slab with Cl, CO and an adatom, a finer k-mesh than the energies' moved an energy of adsorption by up to 0.01 eV (0.5%), a wider cell (where the site was the same) by 0.01 eV (0.6%), and more held layers by 0.07 eV (3.3%), where the percentages are of those energies' mean size.", "method": "Plane-wave PAW DFT in our DFT code. rev-vdW-DF2 made the structures and vibrations, from starts that learned potentials proposed, and r²SCAN+rVV10, optB88-vdW and RPBE are single points on those structures. optB88-vdW is close kin to rev-vdW-DF2, so their agreement shows little. RPBE has no dispersion, so it binds large fragments too weakly, to the slab and to each other. A star marks what is adsorbed. Energies are electronic, with no zero-point energy unless they say so. PET-MAD ran with D3 dispersion. The slab is Ru100, with its lowest 50 atoms held, in a cell of 1.59 nm² by 25 Å, with a dipole correction. Its k-mesh is 2×2 shifted for structures and 3×3 shifted for energies, which are extrapolated from a Gaussian smearing of 0.2 eV. Each energy had a search for lower electronic states. rev-vdW-DF2's also tested for a magnet, and the other methods have spin only where it found one. In a bond or a structure the slab's atoms are marked (s) and the layer's (l), and z is from the slab's highest atom under the layer alone. Atoms count as bonded within 1.22 times the sum of their covalent radii plus 0.1 Å, and hollows of different stacking aren't told apart. Wavenumbers are with the slab held still, so by the reduced mass the stretch of a bond to one of its atoms is too low, by up to about half where that atom is much the lighter. The layer is held still too, so the stretch of a heavy atom's bond to one of its light atoms can be several times too low. The layer's copies are spectators, and whatever the equation names is added to them. Every structure has that same count, which stay whole on the slab but are arranged anew, and its energy is taken against the layer alone, as its own search arranged it, which needn't be the lowest way. What is added can squeeze the spectators into the rest of a small cell, which can cost more than on a wide face at this coverage. Only a metal atom that is added, bare or in a complex, may bond to spectators, and not if one of its ligands is their like. Any other bond to one counts as another species, and so as another step. Whether such a layer would form, or last at a process's temperature, isn't tested here. Each reactant and product is at its lowest found, in a cell of its own with the whole layer.", "the_layer_alone_in_rev-vdW-DF2": {"copies_by_their_bonds": {"C to 1 Ru (×2); C to 2 Ru; O to 2 Ru (×2)": 2}}, "search": "The learned potential PET-MAD began 18 scans and 40 guesses with the bonds half made, tried tops in 64 further arrangements of the spectators, and refined the lowest. DFT tried 3 of its lowest paths, and a lower one may exist. Moves between sites, of the spectators too, are taken to be faster than the step.", "known_errors": ["Against 15 barriers of small molecules on Ru, Rh, Ir and NiAl, derived from measurements (three are those of functionals that match molecular beams, one of them RPBE), the mean absolute error was 0.41 eV (46% of the mean size) in rev-vdW-DF2, 0.50 (55%) in r²SCAN+rVV10, 0.35 (39%) in optB88-vdW and 0.16 (18%) in RPBE. On average rev-vdW-DF2 put the 7 from the gas 0.56 eV (77%) too low, the 5 splittings on the surface 0.29 eV (31%) too low and the 3 recombinations 0.28 eV (22%) too high. In rev-vdW-DF2, 29 differences between them of over 0.2 eV (0.87 on average) were 58% off, and 86% had the right sign. So rev-vdW-DF2 missed our pass mark (0.2 eV and 25%, with differences under 50% off and 85% right in sign). RPBE met it. Trends between faces are barely tested. No measured case had a halogen, a precursor or a large ligand, or was on Mo or a silicide.", "That check is of clean faces. Among spectators only two values were checked, water's binding among O on Ru and CO's barrier to burning among O on Rh (with 0.44 of a layer, against the measured 0.5), and the mean absolute error was 0.18 eV (20% of the mean size) in rev-vdW-DF2, 0.33 (37%) in r²SCAN+rVV10, 0.18 (21%) in optB88-vdW and 0.27 (30%) in RPBE. These are too few for a pass.", "A lower arrangement may exist. A fragment that is no step's reactant has seldom had such a start.", "Of 161 random states and tops on covered faces, a search twice as long from another seed found one lower by over 0.1 eV for 29 (18%), by 1.12 eV at most, and only a higher one for 25. It found one for 1 of the 2 that had none.", "In 14 random cases with no spin in the narrower cells, VASP's r²SCAN+rVV10 gave the saddles' heights over their two ends within 0.008 eV of this program's on average (1.0% of their mean size), and 0.04 eV at worst."], "outcome": "The top is a saddle that was converged on DFT's forces, with a negative curvature along its mode. DFT relaxations from its two sides gave the structures before and after it. Those could stop at 0.05 eV/Å, so either may be a shelf and no true minimum.", "top_above_the_reactants_eV": {"covered": {"rev-vdW-DF2": 0.4, "r²SCAN+rVV10": 0.41, "optB88-vdW": 0.45, "RPBE": 0.7, "range": "0.30 eV, 61% of their mean size (0.05 eV without RPBE)"}, "clean": {"rev-vdW-DF2": 0.26, "r²SCAN+rVV10": 0.23, "optB88-vdW": 0.25, "RPBE": 0.57}}, "top_above_the_free_molecule_eV": {"covered": {"rev-vdW-DF2": -0.74, "r²SCAN+rVV10": -0.93, "optB88-vdW": -0.77, "RPBE": 0.42, "range": "1.35 eV, 189% of their mean size (0.19 eV without RPBE)", "signs": "differ, but only by RPBE's"}, "clean": {"rev-vdW-DF2": -0.58, "r²SCAN+rVV10": -0.79, "optB88-vdW": -0.61, "RPBE": 0.38}}, "top_above_the_products_eV": {"covered": {"rev-vdW-DF2": 0.75, "r²SCAN+rVV10": 0.85, "optB88-vdW": 0.75, "RPBE": 0.75, "range": "0.10 eV, 13% of their mean size (0.10 eV without RPBE)"}, "clean": {"rev-vdW-DF2": 0.77, "r²SCAN+rVV10": 0.88, "optB88-vdW": 0.71, "RPBE": 0.62}}, "reaction_energy_eV": {"covered": {"rev-vdW-DF2": -0.34, "r²SCAN+rVV10": -0.44, "optB88-vdW": -0.3, "RPBE": -0.05, "range": "0.39 eV, 138% of their mean size (0.14 eV without RPBE)", "signs": "agree"}, "clean": {"rev-vdW-DF2": -0.51, "r²SCAN+rVV10": -0.65, "optB88-vdW": -0.46, "RPBE": -0.05}}, "rise_of_the_top_from_the_clean_face_eV": {"rev-vdW-DF2": -0.16, "r²SCAN+rVV10": -0.14, "optB88-vdW": -0.17, "RPBE": 0.03, "range": "0.20 eV, 160% of their mean size (0.03 eV without RPBE)", "signs": "too near zero to tell"}, "rates": {"about": "By transition-state theory, at kT/h over the highest in free energy of the top and the two sides, with no tunnelling, diffusion or count of equivalent paths. Where two fragments meet, a constant is per site, and is to be multiplied by both coverages. The adsorbate's atoms vibrate harmonically on a rigid slab, with imaginary modes and those under 50 cm⁻¹ raised to that, which understates the entropy of what is loosely bound. They leave out the layer's own vibrations and the entropy of its arrangements.", "°C": [200, 300, 400], "forward": {"rev-vdW-DF2_zero_point_change_to_the_top_eV": -0.09, "rev-vdW-DF2_prefactor_over_the_top_at_300_°C_per_s": "1.0e+12", "log10_rate_constant_per_s": {"rev-vdW-DF2": [8.6, 9.2, 9.7], "r²SCAN+rVV10": [8.5, 9.2, 9.7], "optB88-vdW": [8.1, 8.9, 9.4], "RPBE": [5.4, 6.6, 7.5], "range": [3.2, 2.6, 2.2], "range_without_RPBE": [0.5, 0.3, 0.3]}}, "backward": {"rev-vdW-DF2_zero_point_change_to_the_top_eV": 0.03, "rev-vdW-DF2_prefactor_over_the_top_at_300_°C_per_s": "1.6e+12", "log10_rate_constant_per_s": {"rev-vdW-DF2": [4.0, 5.4, 6.4], "r²SCAN+rVV10": [2.9, 4.5, 5.6], "optB88-vdW": [4.0, 5.4, 6.4], "RPBE": [3.9, 5.4, 6.4], "range": [1.1, 0.9, 0.8], "range_without_RPBE": [1.1, 0.9, 0.8]}}, "from_the_gas": {"about": "Of an ideal gas that is trapped at every collision, and then either leaves or takes this step, on 15 sites a nm². It assumes a free way to where the path begins, which may be a ready hole in the layer, so the real chance may be orders of magnitude lower.", "collisions_per_site_and_s_at_10_Pa": [12000.0, 11000.0, 10000.0], "log10_chance_per_collision_if_the_way_in_is_free": {"rev-vdW-DF2": [0.0, 0.0, 0.0], "r²SCAN+rVV10": [0.0, 0.0, 0.0], "optB88-vdW": [0.0, 0.0, 0.0], "RPBE": [-9.2, -8.3, -7.7], "range": [9.2, 8.3, 7.7], "range_without_RPBE": [0.0, 0.0, 0.0]}}}, "in_rev-vdW-DF2": {"apart": {"HCOOH*": "O to 1 Ru", "HCO*": "C to 1 Ru; O to 1 Ru", "OH*": "O to 3 Ru"}, "along_the_path": {"before": {"eV_against_the_top_on_the_structures_mesh": -0.25, "parting_C2–O4_Å": 1.5, "bonded": "O to 1 Ru (×2); C to 1 Ru"}, "top": {"eV_against_the_top_on_the_structures_mesh": 0.0, "parting_C2–O4_Å": 2.03, "bonded": "O to 1 Ru (×2); C to 1 Ru"}, "after": {"eV_against_the_top_on_the_structures_mesh": -0.12, "parting_C2–O4_Å": 2.76, "bonded": "O to 1 Ru (×2); C to 1 Ru"}}, "at_the_top": {"bonds_to_the_slab_Å": {"O1–Ru(s)": [2.1], "C2–Ru(s)": [2.08], "O4–Ru(s)": [2.01]}, "own_bonds_Å": {"O1–C2": 1.28, "C2–H3": 1.11, "O4–H5": 0.98}, "bader_charge_e": -0.65, "bader_charges_e": {"O1": -1.06, "C2": 0.69, "H3": 0.1, "O4": -0.94, "H5": 0.56}, "work_function_eV": {"the_layer_alone": 5.59, "with_it": 5.53}, "wavenumbers_cm-1": "255i 139 208 214 364 368 446 492 595 841 863 1170 1298 2920 3510", "to_the_nearest_spectators_Å": ["H5–O(l) 2.08", "O4–O(l) 2.64"], "structure_Å": "O1 0.00 0.00 1.90; C2 -0.95 -0.85 1.83; H3 -1.29 -1.33 2.77; O4 -2.56 0.39 1.88; H5 -2.28 1.24 2.30; Ru(s) 0.08 0.55 -0.12; Ru(s) -1.31 -1.74 -0.01; Ru(s) -2.66 0.57 -0.11; O(l) -2.72 3.17 1.64; O(l) -4.95 -0.70 1.62"}}, "notes": ["Some of the clean face's values are from a cell of another width."], "doubts": ["The barrier to getting through the layer from the gas has no estimate here, and may be what limits this step.", "Some of these results are doubtful; see the notes after them."], "notes_on_the_results": {"doubts": ["In rev-vdW-DF2 1 of 4 starts of HCOOH* didn't stay as they were. The lowest of those became HCOO* + H*, 0.42 eV below the given state, which may be short-lived.", "In rev-vdW-DF2 2 of 5 starts of HCO* on the clean face didn't stay as they were. The lowest of those became CO* + H*, 1.00 eV below the given state, which may be short-lived."]}, "run_times": ["a search for a fragment's layers with the learned potential PET-MAD (212 atoms): 6,185 s on 16 vCPUs (AMD EPYC).", "anneals by molecular dynamics, and relaxations with a learned potential, and not DFT (128 atoms): 89 s on one shared H100.", "relaxations with a learned potential, and not DFT (128 atoms): 2 s on one shared H100.", "rev-vdW-DF2 relaxation of a slab in our DFT code, 4 runs (128 atoms): 179 to 399 s each on 16 vCPUs (AMD EPYC, Intel Xeon).", "a run of our DFT code that needed more memory (128 atoms): 363 s on 16 vCPUs (AMD EPYC).", "rev-vdW-DF2 single point on a slab in our DFT code, with a search for lower electronic states (128 atoms): 447 s on 32 vCPUs (AMD EPYC).", "a search for a fragment's poses with the learned potential PET-MAD (105 atoms): 618 s on 16 vCPUs (AMD EPYC).", "a search for a step's saddles with the learned potential PET-MAD, 2 runs (105 to 133 atoms): 1,603 to 1,915 s each on 16 vCPUs (AMD EPYC, Intel Xeon).", "a search for a fragment's poses among spectators with the learned potential PET-MAD (133 atoms): 617 s on 16 vCPUs (AMD EPYC).", "rev-vdW-DF2 search for a saddle and its ends in our DFT code, with the learned potential PET-MAD choosing the steps (133 atoms): 1,870 s on 16 vCPUs (AMD EPYC).", "rev-vdW-DF2 single point on a slab in our DFT code, with a search for lower electronic states, 3 runs (128 to 133 atoms): 69 to 956 s each on 16 vCPUs (AMD EPYC).", "r²SCAN+rVV10 single point on a slab in our DFT code, with a search for lower electronic states, 2 runs (128 to 133 atoms): 393 to 574 s each on 16 vCPUs (AMD EPYC, Intel Xeon).", "optB88-vdW single point on a slab in our DFT code, with a search for lower electronic states, 2 runs (128 to 133 atoms): 134 to 141 s each on 16 vCPUs (AMD EPYC).", "RPBE single point on a slab in our DFT code, with a search for lower electronic states, 2 runs (128 to 133 atoms): 107 to 119 s each on 16 vCPUs (AMD EPYC).", "rev-vdW-DF2 force constants of an adsorbate by finite differences in our DFT code (133 atoms): 1,328 s on 16 vCPUs (AMD EPYC)."]}